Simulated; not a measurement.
{"formula": "CrNi4Cu", "space_group": "P4/mmm", "property": "electric field gradients and quadrupole couplings", "method": {"name": "r²SCAN", "program": "our DFT code", "known_error": "In our tests on 74 crystals, none a known magnet or with a U, 83 quadrupole couplings lay typically 10% from the measured ones, but small ones can be far off, and in four salts with nearly degenerate d orbitals Fe's Mössbauer splittings were mostly 1.6 to 3 times too large."}, "notes": ["The gradients are for atoms at rest. Vzz is the tensor's principal value of largest size. A coupling is the size of eQVzz/h, for the isotope's tabulated quadrupole moment Q (Stone, IAEA, INDC(NDS)-0833, 2021). A site's number counts its element's sites in the structure's order.", "The remaining notes are on the crystal's structure and ground state.", "r²SCAN puts the magnetic metals Cr, Fe and Co too low in energy beside many of their compounds, so one that has been made can seem unstable, most of all where that element is among its competing phases.", "r²SCAN can give a metal moments that are too large, or that the real one lacks, and can choose the wrong order."], "caution": "Some of these results are doubtful; see the notes after them.", "values": {"sites": {"Cr": {"Vzz_1e21_V_per_m2": -1.5, "asymmetry": 0.0, "isotope": "53Cr", "quadrupole_coupling_size_MHz": 5.45, "highest_NQR_line_MHz": 2.73}, "Ni1": {"Vzz_1e21_V_per_m2": -0.9, "asymmetry": 0.0, "isotope": "61Ni", "quadrupole_coupling_size_MHz": 3.52, "highest_NQR_line_MHz": 1.76}, "Ni2": {"Vzz_1e21_V_per_m2": 0.71, "asymmetry": 0.46, "isotope": "61Ni", "quadrupole_coupling_size_MHz": 2.77, "highest_NQR_line_MHz": 1.43}, "Cu": {"Vzz_1e21_V_per_m2": -0.32, "asymmetry": 0.16, "Vzz_axis": "along c", "isotope": "63Cu", "quadrupole_coupling_size_MHz": 1.71, "highest_NQR_line_MHz": 0.858}}}, "structure": {"cell": {"a": 2.489, "c": 10.628}, "sites": [["Cr", "1a", 0, 0, 0], ["Ni", "2g", 0, 0, 0.3336], ["Ni", "2h", 0.5, 0.5, 0.1737], ["Cu", "1d", 0.5, 0.5, 0.5]], "relaxed_in": "r²SCAN", "starting_structure": "a calculated one from the Alexandria database"}, "ground_state": {"method": "r²SCAN", "program": "our DFT code", "energy_above_hull_meV_per_atom": 42, "magnetic_order": "ferrimagnetic"}, "notes_on_the_results": {"notes": ["By Löwdin's projections, Cu's d orbitals hold 9.75 electrons, and dxy + dx²−y² − (dxz + dyz)/2 − dz² is +0.01, with z along the axis of Vzz. These counts move charge from anions to cations, so they compare only between sites with like neighbours, and to about 0.03 electron. A positive imbalance makes Vzz more positive, but uneven p orbitals, which aren't counted, often outweigh it.", "The gradient at Ni1 and Ni2 is less sure than the known error says. In our repeats of gradients over 0.3 × 10²¹ V/m² that passed our other checks, our DFT code's and VASP's sizes differed by over a quarter at 17 of 48 sites of Ni and 12 of 44 of Ir, against 4% of all others.", "At Cr, Ni1 and Ni2, a coarser mesh of k-points may change the gradient by up to a quarter, or by 0.04 × 10²¹ V/m² where it is small.", "The gradients are those of the magnetic state, whose order, uneven filling of the orbitals or slight distortion can give a site a gradient or an asymmetry that the structure's symmetry forbids. Where it makes a site's atoms differ, the largest is given. Vzz runs from −1.50 to −0.75 at Cr and from −0.90 to −0.78 at Ni1. An NQR line leaves out the hyperfine field of that order, which would split it."]}, "run_times": {"this_property": ["Our DFT code, r²SCAN single point with electric field gradients, 2 runs (12 atoms, spin-polarised): 57 s (726 k-points) and 84 s (1,352 k-points) on 16 vCPUs (AMD EPYC).", "Our DFT code, r²SCAN single point (12 atoms, 726 k-points, spin-polarised): 65 s on 16 vCPUs (AMD EPYC).", "Together these used 55 vCPU-minutes."]}}